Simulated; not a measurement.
{"formula": "SrHf0.875Zr0.125O3", "space_group": "I4/mcm", "property": "random alloy", "of": {"alloy": "SrHf1-xZrxO3", "x": 0.125}, "method": {"name": "r²SCAN on a special quasirandom cell of 120 atoms, at 0 K and without the entropy of mixing; the gap is HSE06's without spin–orbit coupling, self-consistent on one k-point, plus what a dense mesh adds in the end members, and with degenerate band edges averaged", "program": "The DFT code, and icet 4.0 for the arrangement", "known_error": "In our tests on crystals other than halides to which it gave 4 to 6 eV, HSE06 missed 14 measured band gaps by 0.4 eV on average, nearly always too narrow, and 28 edges of absorption by as much, either way."}, "notes": ["In our tests two codes' mixing energies differed by up to 1.3 meV per atom, which here would be 0.06 eV in the interaction parameter.", "The cell holds only 3 Zr atoms, so it is a rough stand-in for a random alloy.", "The distances are means over each shared site's 6 nearest atoms in the structure that is given, and leave out any bond that the cell has formed since.", "The formation energy is relative to fcc Sr (ferromagnetic in r²SCAN, unlike the real metal; the moments lower that metal by about 8 meV per Sr atom), hcp Hf, ω-Zr (lower in r²SCAN than its usual form) and O₂ molecules.", "Coordinates of k are in the reciprocal axes of the conventional cell."], "caution": "Some of these results are doubtful; see the notes after them.", "structure": {"cell": {"a": 5.781, "c": 8.206}, "sites": [["Sr", "4b", 0, 0.5, 0.25], [{"Hf": 0.875, "Zr": 0.125}, "4c", 0, 0, 0], ["O", "4a", 0, 0, 0.25], ["O", "8h", 0.2099, 0.7099, 0]], "relaxed_in": "r²SCAN", "starting_structure": "one between the relaxed SrHfO3 and SrZrO3, both begun in the structure of SrHfO3, which is a calculated one from the Materials Project"}, "values": {"band_gap_eV": 5.71, "band_gap_with_spin_orbit_eV": 5.57, "gap_type": "indirect", "valence_top_at": "zone-boundary point k = (0.5, 0.5, 0)", "conduction_bottom_at": "Γ", "least_direct_gap_eV": 5.86, "bowing_at_this_x_eV": null, "end_members_gaps_in_this_structure_eV": {"SrHfO3": 5.72, "SrZrO3": 5.22}, "mixing_energy_meV_per_atom": -3.5, "interaction_parameter_eV_per_shared_site": -0.159, "formation_energy_eV_per_atom": -3.641, "density_g_per_cm3": 7.34, "volume_Å3_per_atom": 13.71, "volume_above_vegards_law_percent": 0.0, "mean_lengths_of_the_given_structures_bonds_Å": {"Hf–O": 2.08, "Zr–O": 2.09}}, "ground_state": {"method": "r²SCAN", "program": "dft", "energy_above_hull_meV_per_atom": 4}, "notes_on_the_results": {"notes": ["The cell didn't keep the structure that is given, since the atoms of one kind of site moved 0.35 Å together, so its values are those of a distorted form.", "The conduction bottom is the mean of levels that lie up to 0.25 eV apart in this cell.", "The gap with spin–orbit coupling is HSE06's, less the 0.14 eV that the coupling takes from r²SCAN's gap in this cell.", "The bowing has no value, since the cell left the end members' symmetry. Taken as they stand, the gaps would give −0.42 eV.", "By a learned potential, SrHfO3 would distort in this structure and gain 4 meV per atom. Its energy and volume leave that out, while the alloy's cell was free to distort, so the mixing energy may be too low, and the departure from Vegard's law may be the distortion's.", "By a learned potential, SrZrO3 would distort in this structure and gain 6 meV per atom. Its energy and volume leave that out, while the alloy's cell was free to distort, so the mixing energy may be too low, and the departure from Vegard's law may be the distortion's.", "Among measured and predicted phases the hull is of SrHfO3 (Pnma) and SrZrO3 (Pnma), and lies 7 meV per atom below the end members in this structure, from which the mixing energy is taken.", "The structure is the supercell's average, in SrHfO3's symmetry, and the atoms lie up to 0.37 Å from its sites. A learned potential took the relaxation's first steps, and DFT finished it."]}, "run_times": {"this_property": ["r²SCAN single point, 3 runs (10 atoms): from 6 s (75 k-points) to 22 s (75 k-points, spin-polarised) on 4 vCPUs, summing to 44 s.", "r²SCAN relaxation (10 atoms, 75 k-points, 5 steps): 9 s on 4 vCPUs (Intel Xeon Platinum 8488C).", "r²SCAN single point with band energies, 2 runs (10 atoms, 75 k-points): 4 s (bands at 17 k-points) and 6 s (bands at 60 k-points) on 4 vCPUs (AMD EPYC 9R45).", "r²SCAN+SOC single point with band energies, 2 runs (10 atoms, 75 k-points): 19 s (bands at 10 k-points) and 26 s (with a search for the band edges over many further k-points) on 4 vCPUs (Intel Xeon).", "The learned potential PET-MAD, first guess at the structure, which DFT may not use (10 atoms): 14 s on 4 vCPUs (AMD EPYC).", "r²SCAN single point, 4 runs (10 atoms): from 7 s (75 k-points, spin-polarised) to 9 s (96 k-points) on 4 vCPUs, summing to 31 s.", "r²SCAN relaxation (10 atoms, 75 k-points, 5 steps): 7 s on 4 vCPUs (Intel Xeon).", "r²SCAN relaxation (120 atoms, 2×2×2 k-mesh, 7 steps): 4.3 min on 16 vCPUs (Intel Xeon).", "r²SCAN single point with band energies, 5 runs (10 atoms): from 4 s (75 k-points, bands at 6 k-points) to 12 s (75 k-points, bands at 60 k-points) on 4 vCPUs (Intel Xeon), summing to 32 s.", "r²SCAN single point with band energies (120 atoms, 1 k-point, bands at 7 k-points): 82 s on 16 vCPUs (Intel Xeon).", "The learned potential PET-MAD, relaxations of the shaken end members, with the choice of their supercell (120 atoms): 4.7 min on 4 vCPUs (AMD EPYC).", "HSE06 single point with band energies, 4 runs (10 atoms, bands at 3 k-points): from 15 s (75 k-points) to 22 s (12 k-points) on 16 vCPUs (Intel Xeon), summing to 68 s.", "icet and the learned potential PET-MAD, search for a special quasirandom structure, and its relaxation to start DFT from (120 atoms): 45 s on 4 vCPUs (AMD EPYC).", "r²SCAN+SOC single point with band energies, 2 runs (10 atoms, 12 k-points, bands at 3 k-points): 11 to 12 s each on 4 vCPUs (Intel Xeon).", "r²SCAN+SOC single point with band energies (120 atoms, 1 k-point, bands at 2 k-points): 3.4 min on 16 vCPUs (Intel Xeon).", "HSE06 single point with unfolded bands (120 atoms, 1 k-point, bands at 3 k-points): 62 min on 16 vCPUs (Intel Xeon).", "Together these used 20 vCPU-hours.", "Of these, the runs added for a random alloy's supercell (methods run: r²SCAN, a learned potential, HSE06, r²SCAN+SOC) used 20 vCPU-hours.", "A calculation may also rest on runs that weren't added for it.", "Its runs, timed or not, include those on its pure end members."]}}